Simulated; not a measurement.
{"material": "amorphous Hf₅₄Zr₂₆Al₁₅La₅ oxide", "nominal_atomic_percent": {"Al": 5.17, "Hf": 18.62, "La": 1.72, "O": 65.52, "Zr": 8.97}, "how_its_cells_were_made": "The learned potential PET-MAD-S 1.6 cooled 6 melts of about 100 atoms (starting temperature 4300 to 4500 K) at 94 to 99 K/ps, with its pressure corrected to DFT's, to 45% of their starting temperature, and then to 300 K in a few ps. VASP, in r²SCAN+rVV10 without spin, then relaxed each glass's atoms and volume at 0 K. Springs kept the hot anions from pairing. So fast a quench leaves more disorder than a real glass has, and the composition may really crystallise or unmix.", "cell": "Number 4 of 6. One cell's values scatter about the glass's.", "atoms_in_the_cell": {"Al": 6, "Hf": 18, "La": 2, "O": 66, "Zr": 9}, "structure": {"method": "A learned potential's quench, last relaxed in r²SCAN+rVV10 by our DFT code.", "cubic_cell_side_angstrom": 10.827, "positions_angstrom": {"Al": [[5.34, 10.43, 1.4], [10.52, 6.28, 7.4], [6.59, 8.07, 4.62], [4.68, 7.02, 6.0], [0.74, 2.4, 1.92], [7.75, 1.92, 4.05]], "Hf": [[5.5, 4.37, 0.33], [1.51, 8.47, 5.89], [1.06, 8.23, 9.56], [3.72, 9.71, 8.64], [2.47, 2.55, 9.73], [3.92, 7.31, 0.31], [6.27, 7.07, 8.47], [0.49, 3.28, 7.29], [6.88, 7.34, 1.24], [8.19, 4.62, 6.06], [10.58, 0.12, 9.29], [3.72, 8.93, 3.48], [5.89, 4.84, 3.48], [3.02, 5.56, 8.24], [0.65, 5.19, 10.78], [4.11, 2.08, 3.34], [9.01, 4.64, 2.44], [0.73, 7.46, 2.19]], "La": [[0.29, 0.54, 4.32], [1.51, 4.51, 4.27]], "O": [[7.44, 0.08, 6.25], [5.36, 6.72, 4.24], [7.62, 3.41, 3.17], [6.06, 1.49, 4.14], [1.36, 6.91, 7.5], [4.27, 2.78, 10.71], [5.15, 8.68, 1.77], [8.8, 0.64, 3.53], [4.12, 0.13, 2.56], [6.33, 7.53, 6.39], [10.8, 0.84, 1.86], [9.19, 3.27, 8.07], [0.66, 2.37, 5.64], [1.28, 3.15, 0.45], [7.51, 5.45, 7.78], [10.56, 3.44, 2.97], [3.85, 3.33, 8.29], [1.35, 5.52, 1.84], [8.21, 8.68, 0.6], [4.26, 7.7, 7.92], [10.26, 9.02, 2.8], [9.43, 7.27, 6.49], [9.57, 4.45, 0.43], [10.59, 9.41, 5.6], [3.3, 0.85, 9.15], [7.15, 5.32, 1.77], [5.26, 10.72, 10.45], [3.98, 4.07, 4.28], [9.08, 0.16, 10.55], [0.88, 9.96, 10.49], [9.79, 6.46, 2.51], [2.13, 2.3, 3.03], [2.16, 9.8, 4.39], [10.18, 5.77, 9.05], [9.6, 0.38, 7.49], [3.0, 8.84, 10.24], [7.52, 8.72, 8.48], [2.71, 7.91, 2.04], [5.69, 8.1, 10.26], [3.89, 1.64, 5.39], [2.07, 9.47, 7.61], [5.37, 9.43, 4.63], [8.11, 8.87, 5.08], [10.37, 4.85, 6.35], [2.23, 4.3, 6.58], [7.21, 6.13, 10.24], [7.05, 10.8, 1.42], [8.44, 5.63, 4.4], [4.91, 6.03, 1.51], [4.49, 5.5, 6.84], [1.53, 4.28, 9.02], [0.8, 1.79, 8.73], [7.49, 7.76, 3.09], [2.26, 6.45, 10.04], [8.41, 2.64, 5.58], [5.97, 2.25, 7.15], [3.28, 7.71, 5.2], [10.33, 9.0, 8.51], [6.76, 3.4, 9.92], [7.2, 0.91, 9.07], [5.15, 10.66, 7.67], [0.71, 7.08, 4.39], [4.6, 5.65, 9.72], [6.28, 4.28, 5.41], [5.15, 3.41, 2.16], [0.17, 7.3, 0.27]], "Zr": [[4.48, 3.5, 6.28], [7.21, 9.97, 10.14], [8.04, 1.66, 7.39], [5.29, 1.7, 9.13], [5.52, 0.31, 5.76], [8.86, 9.3, 6.91], [9.1, 10.44, 1.78], [8.4, 4.66, 9.53], [9.41, 7.58, 4.27]]}}, "density": {"method": "The volume that VASP's r²SCAN+rVV10 gave after the learned potential's quench.", "known_error": "It was 4% from the measured density (root mean square) in 45 oxide glasses and dense films.", "g_per_cm3": 7.23}, "thermal_conductivity": {"method": "Calculated by the harmonic theory of Allen and Feldman, in r²SCAN+rVV10 without spin, by our plane-wave PAW DFT code. That relaxed the cell's atoms again at its volume, to 0.003 eV/Å, and found its force constants by perturbation theory, at 500 eV and Γ. They were interpolated to 4×4×4 wavevectors, with the long-ranged forces of the Born charges. A mode's diffusivity sums its couplings to the others by the heat flux, and we gave that sum's delta function a Gaussian's standard deviation of 1.1 meV, which is four spacings of the lower half of the modes. The modes have Bose–Einstein statistics, and the structure is frozen at every temperature. Anharmonicity, the long free paths of sound waves, any electrons' heat and a film's interfaces are left out.", "known_error": "It usually reads low, and it failed its check on films. For about 55 bulk oxide glasses at room temperature, it gave a median 0.8 of the measured value, and 0.65 to 1.1 for eight in ten. About a quarter of those were measured as diffusivities, which we multiplied by our own heat capacities. For 19 oxide and nitride films the median was 0.8 too, but that range was 0.5 to 1.6, and it predicted the changes between one laboratory's films no better than assuming none. In–Zn and In–Ga–Zn oxides read 0.45 to 0.75, and no oxide of Hf or Zr could be checked. Other temperatures are nearly unchecked, and the cold values can be much lower still, as Si₃N₄'s was at 100 K.", "at_300_k_w_per_m_k": 0.845, "along_x_y_and_z_at_300_k_w_per_m_k": [0.841, 0.801, 0.893], "by_temperature_w_per_m_k": {"100 K": 0.404, "150 K": 0.567, "200 K": 0.69, "250 K": 0.78, "300 K": 0.845, "400 K": 0.927, "500 K": 0.973, "600 K": 1.0}}, "dielectric_response": {"method": "Perturbation theory in r²SCAN+rVV10 by our DFT code, on a shifted 2×2×2 mesh, with the ions' part from the harmonic modes at Γ. One soft mode can dominate that part in a cell.", "known_error": "These weren't themselves checked against measurements. In 356 oxide cells both constants were a median 2% above those of a method in VASP, whose static constant erred by about 25% against measured oxides. That one was 1.6 to 1.8 times too high for five of nine films with much La or Zr, and only 0.4 to 0.6 of the four highest measured constants, those of Nb₂O₅, SrTa₂O₆, LaLuO₃ and a bismuth borate.", "electronic_dielectric_constant": 4.16, "static_dielectric_constant": 18.8, "mean_born_charges_e": {"Al": 2.98, "Hf": 4.92, "La": 4.3, "O": -2.42, "Zr": 5.0}}, "run_times": ["r²SCAN+rVV10 relaxation, perturbation theory with a field and Allen–Feldman sums in our DFT code (101 atoms): 752 s on 16 vCPUs (AMD EPYC)."]}